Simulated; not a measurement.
{"formula": "LaMnSi2", "space_group": "P2_1/m", "property": "relaxed structure and formation energy", "method": {"name": "r²SCAN", "program": "dft", "known_error": "On magnetic metals in our tests, it missed measured formation enthalpies by 0.08 eV per atom and volumes by 2% on average. Its competing phases and elements may have used any of our builds. Put on one zero, their energies agreed within 0.13 meV per atom in nine of ten, but about one magnetic run in fifty ended in another state."}, "notes": ["A learned potential took the relaxation's first steps, and DFT finished it. No distortion of lower symmetry was looked for, except any that an order of spins or orbitals brings, so the crystal may be unstable against one.", "The hull is built from a list of measured and predicted phases of these elements, in the same method. Most of those were relaxed by a learned potential and then loosely by DFT, which in a few left the potential's cell as it was.", "In our tests the cohesive energies of 22 transition metals missed by 0.4 eV per atom on average, and a compound carries its elements' errors in proportion.", "The states at the Fermi level are averaged over about 0.1 eV.", "A label such as Si1 counts that element's sites, in the structure's order.", "The formation energy is relative to double hcp La, antiferromagnetic δ-Mn (lower in r²SCAN than its usual form) and diamond Si.", "r²SCAN can give a metal moments that are too large, or that the real one lacks, and can choose the wrong order."], "structure": {"cell": {"a": 4.648, "b": 3.965, "c": 8.611, "beta": 99.98}, "sites": [["La", "2e", 0.0644, 0.25, 0.1954], ["Mn", "2e", 0.393, 0.25, 0.6106], ["Si", "2e", 0.4701, 0.25, 0.9151], ["Si", "2e", 0.8584, 0.25, 0.5269]], "relaxed_in": "r²SCAN", "before_relaxation": {"source": "a calculated one from the Alexandria database", "space_group": "P2_1/m", "cell": {"a": 4.563, "b": 3.941, "c": 8.406, "beta": 101.06}, "sites": [["La", "2e", 0.0774, 0.25, 0.2001], ["Mn", "2e", 0.3889, 0.25, 0.6081], ["Si", "2e", 0.4649, 0.25, 0.908], ["Si", "2e", 0.8444, 0.25, 0.5182]]}}, "values": {"formation_energy_eV_per_atom": -0.637, "energy_above_hull_meV_per_atom": 22, "cohesive_energy_eV_per_atom": 4.76, "band_gap_eV": 0.0, "states_at_fermi_level_per_eV_per_atom": 0.47, "unenhanced_sommerfeld_coefficient_mJ_per_K2_per_mol_of_atoms": 1.1, "density_g_per_cm3": 5.31, "volume_Å3_per_atom": 19.54, "magnetic_order": "antiferromagnetic", "kind_of_order_is_decided_in_this_method": true, "net_moment_μB_per_formula_unit": 0.0, "dimensions_of_bonding": 3, "is_polar": false, "nearest_neighbours_Å": {"Mn–Si": 2.4, "Si–Si": 2.45, "La–Si": 3.08}, "neighbours": {"La": "9 Si at 3.08 to 3.34 Å, 5 Mn (2 at 3.41, 2 at 3.53 and 1 at 3.64 Å) and 4 La (2 at 3.86 and 2 at 3.97 Å)", "Mn": "5 Si at 2.40 to 2.58 Å, 2 Mn at 3.03 Å and 5 La (2 at 3.41, 2 at 3.53 and 1 at 3.64 Å)", "Si1": "2 Si at 2.45 Å, 1 Mn at 2.58 Å and 6 La at 3.19 to 3.34 Å", "Si2": "4 Mn (1 at 2.40, 1 at 2.46 and 2 at 2.49 Å), 2 Si at 2.47 Å and 3 La (2 at 3.08 and 1 at 3.16 Å)"}, "lowest_mixture_of_other_formulas": [{"formula": "LaMn2Si2", "space_group": "I4/mmm", "share_of_atoms": 0.625, "formation_energy_eV_per_atom": -0.631, "structure_is_from": "the Materials Project"}, {"formula": "LaSi2", "space_group": "I4_1/amd", "share_of_atoms": 0.375, "formation_energy_eV_per_atom": -0.705, "structure_is_from": "the Materials Project"}], "energy_above_that_mixture_meV_per_atom": 22}, "measured": ["Measured on LaMnSi2 (Cmcm): net moment 0.45 μB/atom (extrapolated to infinite field, at 4.2 K, by magnetic measurements, on a polycrystal).", "Measured on LaMnSi2 (Cmcm): saturation moment per atom 0.45 μB (powder, 4.2 K, magnetisation extrapolated to infinite field).", "Measured on LaMnSi2 (Cmcm): volume 18.86 Å³/atom (293 K, diffraction)."], "notes_on_the_results": {"notes": ["Another structure of this formula, a measured one (COD 1518117) in space group Cmcm, lies 21 meV per atom below the crystal. That structure has a formation energy of −0.658 eV per atom and 19.6 Å³ per atom, and is listed with 8 atoms in its primitive cell. On its own mesh of k-points, that structure's gap is zero in r²SCAN."]}, "run_times": {"relaxation_and_ground_state": ["The learned potential PET-OMat, first guess at the structure, which DFT may not use (8 atoms): 9 s on 4 vCPUs (Intel Xeon).", "r²SCAN single point (8 atoms, 60 k-points, spin-polarised): 8 s on 4 vCPUs (Intel Xeon).", "r²SCAN single point, 16 runs (spin-polarised): from 6 s (8 atoms, 288 k-points, light settings) to 16 s (16 atoms, 300 k-points) on 16 vCPUs, summing to 2.7 min.", "r²SCAN relaxation, 2 runs (spin-polarised, 6 steps): 12 s (8 atoms, 240 k-points) and 18 s (16 atoms, 120 k-points) on 16 vCPUs (AMD EPYC).", "r²SCAN single point with band energies (16 atoms, 300 k-points, bands at 234 k-points, spin-polarised): 37 s on 16 vCPUs (AMD EPYC).", "Together these used 62 vCPU-minutes."]}}